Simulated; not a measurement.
{"title": "SiH₂Cl₂(g) → SiH₂Cl* + Cl*, at neighbouring atoms of two dimers in one row (bare Ge and bare Ge) on otherwise H-covered Si(001)-2×1", "sort": "dissociative adsorption", "process": "epitaxy on Si from the vapour, or its doping, pretreatment or contamination", "equation": "SiH₂Cl₂(g) → SiH₂Cl* + Cl*", "surface": "H-covered Si(001)-2×1: rows of dimers, eight to a cell. Each dangling bond bears H, except at the reacting site. The site is neighbouring atoms of two dimers in one row (Ge and Ge), which are bare. What it costs to uncover a site isn't counted. In the equation, * marks a group on the surface.", "molecules": ["dichlorosilane"], "series": [{"series": "dissociative adsorption, as the reaction changes (crystal: Si; face: (001)-2×1; cover of the other sites: H; at neighbouring atoms of two dimers in one row (bare Ge and bare Ge))", "what_changes": "the reaction", "here": "SiH₂Cl₂(g) → SiH₂Cl* + Cl*"}, {"series": "dissociative adsorption, as the site's atoms change (reaction: SiH₂Cl₂(g) → SiH₂Cl* + Cl*; crystal: Si; face: (001)-2×1; cover of the other sites: H; site: neighbouring atoms of two dimers in one row)", "what_changes": "the site's atoms", "here": "at neighbouring atoms of two dimers in one row (bare Ge and bare Ge)"}, {"series": "dissociative adsorption, as the site changes (reaction: SiH₂Cl₂(g) → SiH₂Cl* + Cl*; crystal: Si; face: (001)-2×1; cover of the other sites: H; site's atoms: Ge and Ge)", "what_changes": "the site", "here": "at neighbouring atoms of two dimers in one row (bare Ge and bare Ge)"}], "method": {"slab": "The slab has 7 atomic layers, and was built at the bulk's r²SCAN+rVV10 lattice constants. Its lowest two layers are held, as is the underside's ending of H. The top's reconstruction and cover were chosen, and weren't tested against others. For this record DFT relaxed all but the 64 held atoms of the slab's 158 (Ge₂Si₁₁₀H₄₆), in a periodic cell of 15.37 by 15.37 Å at 90° (2.36 nm²) that is 27.5 Å high.", "dft": "Plane-wave PAW DFT in our DFT code, with a cutoff of 510 eV (around which the plane waves fade out), the single k-point (0.25, 0.25), Gaussian smearing of 0.02 eV and a dipole correction. Each gas is one molecule in a box, at the same cutoff. Structures were converged on r²SCAN+rVV10's own forces, to 0.03 eV/Å unless a doubt says otherwise, by our optimiser, in which a learned potential only chooses the next point. Each energy is then a single point with a search for lower electronic states, magnetic ones included. The values in HSE06-D3(BJ), rev-vdW-DF2 and RPBE are such single points on r²SCAN+rVV10's structures, and not those methods' own minima or saddles. RPBE has no dispersion term, so can put a state that dispersion binds, as it does a large adsorbed molecule, far too high.", "search": "Paths were searched with the potential PET-MAD (PET-MAD-S 1.6, learned from r²SCAN without spin), with D3(BJ) added. From 2 choices of reacting atoms it relaxed 127 poses with the bonds half made, tried to climb from 21 of them to saddles, and drove the bonds from 10 other starts, and found 12 paths, repeats included. DFT puts this surface lowest with opposed spins on its two bare atoms, but the potential knows no spin and searched on the closed shell's structure, so a radical's route could have been missed. 6 of the lowest paths were then tried in DFT. The record gives one that runs downhill from the gas if there is one, and otherwise the lowest, preferring those without side reactions. Each saddle has a negative curvature in DFT, and was followed down on both sides. A lower path, or another reaction altogether, may exist. Any barrier between the gas and the path's start wasn't searched for in DFT.", "zero_point_terms": "They are harmonic, from the vibrations of 14 atoms at and around the reacting bonds, with all the others held. Each is for r²SCAN+rVV10's own states, and needn't suit a method whose value is between others."}, "known_errors": ["This sort of step missed our check against measurements. Against 3 measured activation energies of hydrides' and HCl's sticking on Si(001) and Ge(001), with zero-point terms added and the lowest of our mechanisms for each, r²SCAN+rVV10 was off by 0.33 eV on average (98% of their mean size), and too low in each. On the same structures the error was 0.26 eV (77%) in HSE06-D3(BJ), 0.21 eV (62%) in rev-vdW-DF2, 0.19 eV (57%) in RPBE. An apparent activation energy of sticking is only a rough measure of the saddle's energy from the gas.", "In 94 random steps of this kind, a second search with two to four times the tries found a path more than 0.1 eV lower, or one with no barrier, in 6, where barriers averaged 1.0 eV. Six slower ones hadn't ended, and neither search can find a mechanism that wasn't among its routes.", "On our structures, mostly of non-metals, VASP's single points repeated 133 of r²SCAN+rVV10's barriers to 0.008 eV on average (1% of their mean size), and 159 reaction energies to 0.012 eV (1%). A finer k-mesh moved such values by under 0.01 eV on average (under 1%), and by 0.17 eV at most.", "Energies are electronic ones, extrapolated to no smearing, with no zero-point, thermal or entropy terms and no spin–orbit coupling. They hold for this slab and coverage, and the slab's size wasn't varied for this case."], "doubts": ["Some of these results are doubtful; see the notes after them."], "reacting_bonds": {"site_and_mechanism": "SiH₂Cl goes to a surface Ge atom and Cl to the other", "bonds_to_form": ["Si159–Ge11", "Cl160–Ge15"], "bonds_to_break": ["Si159–Cl160"]}, "outcome": "One saddle was found on the path.", "values": [{"quantity": "barrier", "definition": "The energy of the saddle less that of the path's start.", "eV": {"r²SCAN+rVV10": 0.2, "HSE06-D3(BJ)": 0.19, "rev-vdW-DF2": 0.28, "RPBE": 0.37}, "agreement": "The slab's 3 methods with dispersion span 0.09 eV, or 45% of r²SCAN+rVV10's value.", "zero_point_term_to_add_eV": {"r²SCAN+rVV10": -0.02}}, {"quantity": "saddle's energy from the gas", "definition": "The energy of the saddle less that of the reactants apart. It's negative where the saddle lies below the gas's level.", "eV": {"r²SCAN+rVV10": -0.21, "HSE06-D3(BJ)": -0.39, "rev-vdW-DF2": -0.31, "RPBE": 0.42}, "agreement": "The slab's 3 methods with dispersion agree on the sign, and span 0.18 eV, or 86% of r²SCAN+rVV10's value. RPBE, without dispersion, has the opposite sign to r²SCAN+rVV10.", "zero_point_term_to_add_eV": {"r²SCAN+rVV10": -0.02}}, {"quantity": "reverse barrier", "definition": "The energy of the saddle less that of the path's end.", "eV": {"r²SCAN+rVV10": 1.55, "HSE06-D3(BJ)": 1.61, "rev-vdW-DF2": 1.4, "RPBE": 1.48}, "agreement": "The slab's 3 methods with dispersion span 0.21 eV, or 14% of r²SCAN+rVV10's value.", "zero_point_term_to_add_eV": {"r²SCAN+rVV10": -0.03}}, {"quantity": "largest rise", "definition": "Each method's own largest rise from one state to a later one, between the reactants and the products, among the states that it calculated. In r²SCAN+rVV10 it's from the path's start to the saddle.", "eV": {"r²SCAN+rVV10": 0.2, "HSE06-D3(BJ)": 0.19, "rev-vdW-DF2": 0.28, "RPBE": 0.42}, "agreement": "The slab's 3 methods with dispersion span 0.09 eV, or 45% of r²SCAN+rVV10's value.", "zero_point_term_to_add_eV": {"r²SCAN+rVV10": -0.02}}, {"quantity": "adsorption energy", "definition": "The energy of the path's start less that of the reactants apart. It's negative where the gas binds, before it reacts. Only places near the reacting sites were searched.", "eV": {"r²SCAN+rVV10": -0.41, "HSE06-D3(BJ)": -0.59, "rev-vdW-DF2": -0.59, "RPBE": 0.04}, "agreement": "The slab's 3 methods with dispersion agree on the sign, and span 0.18 eV, or 44% of r²SCAN+rVV10's value. RPBE, without dispersion, has the opposite sign to r²SCAN+rVV10.", "zero_point_term_to_add_eV": {"r²SCAN+rVV10": 0.01}}, {"quantity": "reaction energy", "definition": "The energy of the path's end less that of the reactants apart. It's negative where the step releases energy. The product is the minimum in which this path ends, and may not be the lowest.", "eV": {"r²SCAN+rVV10": -1.76, "HSE06-D3(BJ)": -2.0, "rev-vdW-DF2": -1.71, "RPBE": -1.06}, "agreement": "The slab's 3 methods with dispersion agree on the sign, and span 0.29 eV, or 16% of r²SCAN+rVV10's value. RPBE, without dispersion, has the same sign as r²SCAN+rVV10.", "zero_point_term_to_add_eV": {"r²SCAN+rVV10": 0.01}}, {"quantity": "reaction energy to the lowest product found", "definition": "The same equation's energy, to the lowest product of a separate search over sites and conformers, which a learned potential proposed and DFT relaxed. No path to that product was calculated. This case's series take this value. Its route or site, before it relaxed: SiH₂Cl goes to a surface Ge atom and Cl to the other. In it Ge11 is bonded to Si159, Si27, Si23 and Si12; Ge15 is bonded to Cl160, Si27, Si31 and Si16; Si159 is bonded to H162, H163, Cl161 and Ge11; Cl160 is bonded to Ge15.", "eV": {"r²SCAN+rVV10": -1.9, "HSE06-D3(BJ)": -2.15, "rev-vdW-DF2": -1.84, "RPBE": -1.14}, "agreement": "The slab's 3 methods with dispersion agree on the sign, and span 0.31 eV, or 16% of r²SCAN+rVV10's value. RPBE, without dispersion, has the same sign as r²SCAN+rVV10."}], "rate_constants": {"about": "log₁₀ of rates in s⁻¹ over one saddle at one site, by harmonic transition-state theory. Each takes its method's energies, and r²SCAN+rVV10's quantum vibrations of the atoms that the zero-point terms cover, with those under 50 cm⁻¹ raised to that. The spread is that of the methods with dispersion. It isn't the whole error, since tunnelling, other paths, anharmonic motion and the other atoms' entropy are left out. None is given where a barrier is too low for the theory, or from a molecule that the method binds by under 3kT. They haven't been checked against measurements, and aren't rates of growth or etching.", "tables": [{"of": "From the gas over the saddle. It's for a free site and an ideal gas at 1 Torr, and holds while adsorbed molecules mostly desorb again. None is given where they would mostly fill the site.", "rates": [{"celsius": 400, "log10_per_second": {"r²SCAN+rVV10": 2.4, "HSE06-D3(BJ)": 3.8, "rev-vdW-DF2": 3.1, "RPBE": -2.3}, "spread_in_decades": 1.4}, {"celsius": 600, "log10_per_second": {"r²SCAN+rVV10": 2.2, "HSE06-D3(BJ)": 3.3, "rev-vdW-DF2": 2.8, "RPBE": -1.4}, "spread_in_decades": 1.1}, {"celsius": 800, "log10_per_second": {"r²SCAN+rVV10": 2.1, "HSE06-D3(BJ)": 3.0, "rev-vdW-DF2": 2.6, "RPBE": -0.8}, "spread_in_decades": 0.9}, {"celsius": 1000, "log10_per_second": {"r²SCAN+rVV10": 2.1, "HSE06-D3(BJ)": 2.9, "rev-vdW-DF2": 2.5, "RPBE": -0.3}, "spread_in_decades": 0.8}]}, {"of": "From the path's start over the saddle. The molecule can desorb instead, so this doesn't rank gases by how readily they react.", "rates": [{"celsius": 400, "log10_per_second": {"r²SCAN+rVV10": 10.5, "HSE06-D3(BJ)": 10.6, "rev-vdW-DF2": 9.9, "RPBE": null}, "spread_in_decades": 0.7}, {"celsius": 600, "log10_per_second": {"r²SCAN+rVV10": 10.8, "HSE06-D3(BJ)": 10.9, "rev-vdW-DF2": 10.4, "RPBE": null}, "spread_in_decades": 0.5}, {"celsius": 800, "log10_per_second": {"r²SCAN+rVV10": 11.0, "HSE06-D3(BJ)": 11.1, "rev-vdW-DF2": 10.7, "RPBE": null}, "spread_in_decades": 0.4}, {"celsius": 1000, "log10_per_second": {"r²SCAN+rVV10": 11.2, "HSE06-D3(BJ)": 11.2, "rev-vdW-DF2": 10.9, "RPBE": null}, "spread_in_decades": 0.3}]}, {"of": "Backwards from the path's end over the saddle.", "rates": [{"celsius": 400, "log10_per_second": {"r²SCAN+rVV10": 0.9, "HSE06-D3(BJ)": 0.5, "rev-vdW-DF2": 2.1, "RPBE": 1.5}, "spread_in_decades": 1.6}, {"celsius": 600, "log10_per_second": {"r²SCAN+rVV10": 3.6, "HSE06-D3(BJ)": 3.3, "rev-vdW-DF2": 4.5, "RPBE": 4.0}, "spread_in_decades": 1.2}, {"celsius": 800, "log10_per_second": {"r²SCAN+rVV10": 5.3, "HSE06-D3(BJ)": 5.0, "rev-vdW-DF2": 6.0, "RPBE": 5.6}, "spread_in_decades": 1.0}, {"celsius": 1000, "log10_per_second": {"r²SCAN+rVV10": 6.4, "HSE06-D3(BJ)": 6.2, "rev-vdW-DF2": 7.0, "RPBE": 6.7}, "spread_in_decades": 0.8}]}]}, "states": {"about": "All of these are r²SCAN+rVV10's, unless a key names another method. An atom's number is its place in the cell, and a bonded neighbour is any atom within about 1.3 times the sum of the covalent radii, which at a saddle can be a mere contact. Energies count from the surface before the step, with any arriving gas far away. An imaginary wavenumber is from DFT's curvature along a direction that the optimiser's model gave, so its size is a lower limit. Stiff vibrations are the harmonic ones above 1300 cm⁻¹, of the atoms around the reacting bonds alone. Bader's charges are left out where their basins were doubtful, and on a slab with covalent bonds between like atoms, where their signs can mislead. Löwdin's are on another scale, and are too positive by the electrons that their orbitals miss, as their mean shows. Atoms' moments are Hirshfeld's. A slab's gap and edges are those of the whole thin slab at its k-points, surface states and underside included, so they aren't the material's own. Those points omit Γ, so they can overstate even the slab's gap, and serve only to compare states. Where a molecule has no bound empty level, its LUMO is a state of its box. The dipole is the whole cell's, and is positive where its positive end is on top.", "in_order": [{"state": "the surface before the step", "is": "a minimum", "stiff_vibrations_per_cm": [2158, 2161], "bonded_neighbours_Å": {"Ge11": "Si27 2.38, Si23 2.39, Si12 2.46", "Ge15": "Si27 2.38, Si31 2.39, Si16 2.45"}, "loewdin_charges_e": {"Ge11": -0.05, "Ge15": -0.05, "mean of all atoms": 0.04}, "moments_muB": {"cell": 0.0, "Ge15": -0.51, "Ge11": 0.51}, "gap_eV": {"r²SCAN+rVV10": 1.06, "HSE06-D3(BJ)": 1.41}, "band_edges_from_the_vacuum_eV": {"r²SCAN+rVV10": {"highest_filled": -5.12, "lowest_empty": -4.06}, "HSE06-D3(BJ)": {"highest_filled": -5.27, "lowest_empty": -3.87}}, "dipole_e_Å": 0.19}, {"state": "the arriving gas", "is": "a molecule of SiH₂Cl₂", "lengths_Å": {"Si159–Cl160": 2.04}, "stiff_vibrations_per_cm": [2268, 2280], "bonded_neighbours_Å": {"Si159": "H162 1.47, H163 1.47, Cl160 2.04, Cl161 2.04", "Cl160": "Si159 2.04"}, "loewdin_charges_e": {"Si159": 0.97, "Cl160": -0.24, "mean of all atoms": 0.07}, "homo_lumo_gap_eV": {"r²SCAN+rVV10": 7.38, "HSE06-D3(BJ)": 8.03}}, {"state": "the path's start", "is": "a minimum", "energy_eV": -0.41, "lengths_Å": {"Si159–Ge11": 3.61, "Cl160–Ge15": 2.81, "Si159–Cl160": 2.09}, "stiff_vibrations_per_cm": [2139, 2164, 2274, 2316], "bonded_neighbours_Å": {"Ge11": "Si27 2.43, Si23 2.45, Si12 2.51", "Ge15": "Si27 2.36, Si31 2.37, Si16 2.45", "Si159": "H163 1.47, H162 1.47, Cl161 2.04, Cl160 2.09", "Cl160": "Si159 2.09"}, "loewdin_charges_e": {"Ge11": -0.26, "Ge15": 0.15, "Si159": 0.92, "Cl160": -0.16, "mean of all atoms": 0.04}, "gap_eV": {"r²SCAN+rVV10": 1.17, "HSE06-D3(BJ)": 1.52}, "dipole_e_Å": 0.24}, {"state": "the saddle", "is": "a saddle", "energy_eV": -0.21, "lengths_Å": {"Si159–Ge11": 2.6, "Cl160–Ge15": 2.44, "Si159–Cl160": 2.3}, "angles_deg": {"Cl160–Si159–Ge11": 91, "Si159–Cl160–Ge15": 116}, "imaginary_wavenumber_per_cm": 102, "stiff_vibrations_per_cm": [2140, 2152, 2171, 2233], "bonded_neighbours_Å": {"Ge11": "Si27 2.40, Si23 2.45, Si12 2.46, Si159 2.60", "Ge15": "Si27 2.36, Si31 2.40, Si16 2.44, Cl160 2.44", "Si159": "H163 1.48, H162 1.49, Cl161 2.15, Cl160 2.30, Ge11 2.60", "Cl160": "Si159 2.30, Ge15 2.44"}, "loewdin_charges_e": {"Ge11": -0.18, "Ge15": 0.18, "Si159": 0.77, "Cl160": -0.12, "mean of all atoms": 0.04}, "gap_eV": {"r²SCAN+rVV10": 1.77, "HSE06-D3(BJ)": 2.22}, "dipole_e_Å": -0.15}, {"state": "the path's end", "is": "a minimum", "energy_eV": -1.76, "lengths_Å": {"Si159–Ge11": 2.38, "Cl160–Ge15": 2.19, "Si159–Cl160": 4.67}, "stiff_vibrations_per_cm": [2162, 2172, 2190, 2218], "bonded_neighbours_Å": {"Ge11": "Si159 2.38, Si27 2.39, Si23 2.40, Si12 2.46", "Ge15": "Cl160 2.19, Si31 2.39, Si27 2.40, Si16 2.45", "Si159": "H163 1.48, H162 1.49, Cl161 2.05, Ge11 2.38", "Cl160": "Ge15 2.19"}, "loewdin_charges_e": {"Ge11": -0.12, "Ge15": 0.25, "Si159": 0.66, "Cl160": -0.27, "mean of all atoms": 0.04}, "gap_eV": {"r²SCAN+rVV10": 1.98, "HSE06-D3(BJ)": 2.43}, "dipole_e_Å": -0.08}]}, "structures": {"about": "Positions in Å of the reacting groups and the atoms that hold them, with the vacuum along +z. The slab is periodic in its plane, so two bonded atoms may be printed a cell apart. The minima and saddles are r²SCAN+rVV10's.", "the path's start": "Ge11 8.28 7.66 15.38; Si12 10.77 7.67 15.03; Ge15 8.48 11.47 14.66; Si16 10.90 11.51 14.95; Si23 7.81 5.83 13.81; Si27 7.77 9.40 13.77; Si31 7.76 13.53 13.73; Si159 6.35 9.72 17.63; Cl160 7.78 11.23 17.37; Cl161 4.94 10.45 18.91; H162 5.73 9.50 16.31; H163 7.03 8.59 18.26", "the saddle": "Ge11 8.38 7.78 15.20; Si12 10.83 7.71 15.01; Ge15 8.48 11.43 14.76; Si16 10.91 11.51 14.96; Si23 7.79 5.83 13.85; Si27 7.82 9.47 13.60; Si31 7.75 13.51 13.80; Si159 6.81 8.62 17.10; Cl160 7.69 10.73 16.96; Cl161 5.37 9.44 18.46; H162 5.78 8.18 16.13; H163 7.50 7.79 18.10", "the path's end": "Ge11 8.37 7.66 15.05; Si12 10.83 7.68 15.02; Ge15 8.43 11.57 14.96; Si16 10.88 11.54 14.99; Si23 7.81 5.74 13.72; Si27 7.76 9.59 13.79; Si31 7.79 13.51 13.73; Si159 7.21 7.12 17.06; Cl160 7.68 11.77 17.01; Cl161 6.29 8.70 17.99; H162 6.14 6.17 16.67; H163 8.11 6.46 18.04"}, "notes_on_the_results": {"doubts": ["One of the potential's lowest adsorbed complexes reacted as DFT relaxed it, by this step or another, so there may be a way with no barrier, or a deeper well before the saddle."]}, "run_times": ["relaxations with the learned potential PET-MAD and D3(BJ) (158 atoms): 22 s on 8 vCPUs (Intel Xeon).", "r²SCAN+rVV10 relaxation in our DFT code, with the learned potential PET-MAD choosing the steps, 10 runs (158 to 163 atoms): 63 to 407 s each on 16 vCPUs (AMD EPYC).", "r²SCAN+rVV10 single point in our DFT code, with a search for lower electronic states, 13 runs (158 to 163 atoms): 145 to 362 s each on 16 vCPUs (AMD EPYC, AMD EPYC 9755).", "search for the step's paths with the learned potential PET-MAD and D3(BJ) (163 atoms): 3,072 s on 16 vCPUs (AMD EPYC).", "r²SCAN+rVV10 relaxation of a molecule in our DFT code, with the learned potential PET-MAD choosing the steps (5 atoms): 17 s on 8 vCPUs (AMD EPYC).", "r²SCAN+rVV10 single point of a molecule in our DFT code, with a search for lower electronic states (5 atoms): 21 s on 8 vCPUs (AMD EPYC).", "r²SCAN+rVV10 search for saddles and their ends in our DFT code, with the learned potential PET-MAD choosing the steps (163 atoms): 3,321 s on 16 vCPUs (AMD EPYC).", "search for the lowest product with the learned potential PET-MAD and D3(BJ) (163 atoms): 215 s on 16 vCPUs (Intel Xeon).", "rev-vdW-DF2 single point in our DFT code, with a search for lower electronic states, 2 runs (158 to 163 atoms): 175 to 190 s each on 16 vCPUs (AMD EPYC, AMD EPYC 9755).", "RPBE single point in our DFT code, with a search for lower electronic states, 2 runs (158 to 163 atoms): 138 to 163 s each on 16 vCPUs (AMD EPYC, AMD EPYC 9755).", "HSE06-D3(BJ) single point in our DFT code, with a search for lower electronic states (163 atoms): 26 s on one H100.", "ωB97M-V single point in our DFT code, with a search for lower electronic states (163 atoms): 73 s on one H100.", "rev-vdW-DF2 single point of a molecule in our DFT code, with a search for lower electronic states (5 atoms): 11 s on 8 vCPUs (AMD EPYC).", "RPBE single point of a molecule in our DFT code, with a search for lower electronic states (5 atoms): 7 s on 8 vCPUs (AMD EPYC).", "HSE06-D3(BJ) single point of a molecule in our DFT code, with a search for lower electronic states (5 atoms): 16 s on 8 vCPUs (AMD EPYC).", "HSE06-D3(BJ) single point in our DFT code, with a search for lower electronic states (158 atoms): 21 s on one H200.", "rev-vdW-DF2 single points on 3 structures in our DFT code, with a search for lower electronic states (163 atoms): 382 s on 16 vCPUs (AMD EPYC).", "RPBE single points on 3 structures in our DFT code, with a search for lower electronic states (163 atoms): 279 s on 16 vCPUs (AMD EPYC).", "HSE06-D3(BJ) single points on 3 structures in our DFT code, with a search for lower electronic states (163 atoms): 68 s on one H200.", "r²SCAN+rVV10 force constants by finite differences in our DFT code, 4 runs (158 to 163 atoms): 1,347 to 3,189 s each on 16 vCPUs (AMD EPYC, Intel Xeon).", "r²SCAN+rVV10 force constants by finite differences in our DFT code (5 atoms): 58 s on 8 vCPUs (AMD EPYC)."]}